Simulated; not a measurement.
{"formula": "InP", "crystal": "InP", "space_group": "F-43m", "property": "how much a point defect lowers the lattice thermal conductivity", "of": {"defect": "Ni between the atoms", "charge": 0, "unpaired_electrons": 0, "masses_amu": {"Ni": 58.7}, "1e20_per_cm3_as_percent_of_the_atoms": 0.26}, "series": ["Defects between the atoms in InP, at a charge of 0, as scatterers of heat", "Ni between the atoms in InP, at each charge, as a scatterer of heat", "Ni between the atoms in different crystals, at a charge of 0, as a scatterer of heat"], "method": {"programs": "VASP 6.6.1 for the forces, phono3py 4.13 for three-phonon scattering and the Boltzmann equation, FourPhonon 1.3 for four-phonon scattering, and our own scripts for the sum over the three lowest branches, isotope scattering (by Tamura's formula), relaxations, force constants and T-matrix", "steps": ["The defect's spin and starting structure were taken from a separate search of ours in VASP, among several structures. By that search's energies in r²SCAN+rVV10, set against HSE06's band edges, this is its stable charge for Fermi levels from 0.66 to 1.42 eV above the valence-band top, in a gap of 1.42 eV.", "It was relaxed in r²SCAN in supercells of 64 and 216 sites, and from r²SCAN's structure in HSE06 and in PBEsol in 64, each at that method's own lattice constants. Since one k-point can distort a defect in the small supercell, r²SCAN relaxed it there with 4 symmetric ones, and the force that one alone then leaves was taken out of the other two methods' relaxations. Its distances and stretching constants are given for the large supercell in r²SCAN, and for the small one in the other two.", "In each of those, force constants were calculated for the guest and its first neighbours, and for any far-moved or spin-bearing atoms and their neighbours, by moves of ±0.02 Å, with symmetry used for equivalent atoms. In r²SCAN's small supercell that was done for the nearest 15 atoms, out to about the second neighbours, and every method takes the outer ones' part from there. HSE06 and PBEsol take the change from the small supercell to the large one from r²SCAN. Further out, to about 12 Å, the change in the force constants comes from the defect's strain and the pure crystal's third-order constants.", "Each phonon's rate of scattering is the T-matrix's, which holds to all orders for one defect in an endless crystal (after Mingo and others, 2010). It's averaged over the defect's orientations, multiplied by the concentration, and added to the phonon's other rates. A rate that is given for a frequency is a weighted mean over the phonons within about 12% of it, each scaled to it as the fourth power (or within about 20% and as the square, for the pure crystal's). So near a sharp resonance it can be far from the rate at that very frequency. Mass and bonds interfere, so their separate parts don't add up to the whole. A resonance here is a frequency at which one scattering channel's phase shift rises through an odd multiple of π/2, where that channel scatters as strongly as it can. It may be sharp or very broad, and is counted only if the shift goes on by at least 0.1π before it falls back. The shifts are found with the crystal's spectrum smoothed over about 0.2% of its highest frequency, so a resonance that needs a sharper feature of that spectrum, such as a flat band's edge, isn't counted. In 200 tests on coarser grids of frequencies and wavevectors, 96% gave the same result within 3%. In the others the lowest resonance moved by up to 60%, or was found on only one grid.", "The pure crystal was relaxed in each method, at 0 K and with no thermal expansion. HSE06's was relaxed in r²SCAN with the hybrid's change in the forces and stress added, as found in a supercell of 64 atoms.", "Its harmonic force constants come from moving each atom by ±0.02 Å, in r²SCAN in a supercell of 216 atoms. HSE06's and PBEsol's are those, plus the method's own difference from r²SCAN in 64 atoms. Each supercell has one k-point, away from Γ, and a cutoff of 420 eV. The host's In has its d shell in the PAW core. The dipoles' long-range part has VASP's Born charges in PBEsol, and the electronic permittivity in r²SCAN from our DFT code. It's multiplied by 1.01 in HSE06 and 0.87 in PBEsol, as fitted to their distant force constants.", "Its third- and fourth-order constants were fitted to the forces in small, randomly shaken supercells, in r²SCAN and in PBEsol. HSE06 has no fit of its own. It takes r²SCAN's, with the third order multiplied by 1.04, the ratio of the two methods' cubic forces in one shaken supercell.", "The conductivity is the lattice's alone, with three-phonon, four-phonon and natural isotope scattering, and is a mean over directions unless one is named. Relaxation times were summed over a mesh of 29,791 wavevectors, except in the three lowest branches, which our own script summed over 6,000 distinct ones that crowd towards Γ. There the three- and four-phonon rates are interpolated, with the three-phonon ones near Γ calculated on meshes two and four times as fine. For longer waves than were calculated, both are taken to fall as the square of the frequency. What the full solution of the Boltzmann equation adds to the relaxation times' result was taken from a mesh of 9,261 wavevectors, and the tunnelling between branches was added."], "known_error": "This method missed our pass mark against measurements at 300 K. For 11 impurities that give few free carriers, r²SCAN's added thermal resistivity is typically off by a factor of 1.6, either way, where the mark was 1.5. The worst three are off by 2.5 to 3, and the conductivity itself typically by 22%. Of 21 pairs of their samples that differ clearly, 15 are in the right order. A twelfth impurity gave no result. No interstitial is in that check. The change in the force constants is cut off beyond the nearest atoms, in every method alike. Against r²SCAN's own forces for a frozen sound wave, on ten dopants, that put the bonds' part of the scattering off by about 10% in the middle of the acoustic band, and by a typical factor of 1.5 (2.7 at worst) at the lowest frequencies tested, either way. Against published calculations of 12 defects, r²SCAN's added resistivity is within 40% for nine. For three shallow dopants it's about two to four times smaller than theirs, which we haven't explained."}, "results": {"r²SCAN": {"mean_conductivity_at_300_K_W_per_m_K": {"pure": 63.4, "1e17 per cm³": 62.7, "1e18 per cm³": 57.5, "1e19 per cm³": 40.0, "1e20 per cm³": 20.6, "1e21 per cm³": 10.1}, "defects_per_cm3_that_lower_it_by": {"a tenth": 1.1e+18, "half": 2.4e+19}, "with_1e20_defects_per_cm3": {"fall_at_300_K_percent": 67, "added_thermal_resistivity_at_300_K_m_K_per_kW": 33, "conductivity_at_300_K_with_part_of_the_scattering_W_per_m_K": {"the change of the bonds alone, as if the guest had no mass": 29.8}, "other_conductivities_W_per_m_K": {"at 200 K": {"pure": 114, "with_defects": 29.3}, "at 400 K": {"pure": 41.8, "with_defects": 16.2}, "at 600 K": {"pure": 23.1, "with_defects": 11.5}, "with boundaries that limit free paths to 20 nm, at 300 K": {"pure": 5.05, "with_defects": 3.41}, "with boundaries that limit free paths to 100 nm, at 300 K": {"pure": 14.2, "with_defects": 6.61}, "with boundaries that limit free paths to 1000 nm, at 300 K": {"pure": 36.9, "with_defects": 11.6}}, "below_which_half_of_the_heat_is_carried_by_relaxation_times_at_300_K": {"frequency_THz": {"pure": 1.5}, "free_path_nm": {"pure": 620}}, "mean_scattering_rates_of_phonons_at_300_K_per_ns": {"0.5 THz": {"by_the_defects": 0.049, "by_their_bonds_alone": 0.023, "in_the_pure_crystal": 1.2}, "1 THz": {"by_the_defects": 4.7, "by_their_bonds_alone": 0.84, "in_the_pure_crystal": 5.0}, "1.5 THz": {"by_the_defects": 84, "by_their_bonds_alone": 24, "in_the_pure_crystal": 5.9}, "2 THz": {"by_the_defects": 67, "by_their_bonds_alone": 56, "in_the_pure_crystal": 20}}}, "lowest_resonance": {"frequency_THz": 1.4}, "the_guest's_neighbours": [{"to": "3 P", "distance_Å": 2.34, "stretching_constant_eV_per_Å2": 1.5}, {"to": "3 In", "distance_Å": 2.65, "stretching_constant_eV_per_Å2": 2.2}], "principal_stiffnesses_against_moving_that_atom_alone_eV_per_Å2": {"Ni": [1.9, 1.9, 2.3]}}, "HSE06": {"mean_conductivity_at_300_K_W_per_m_K": {"pure": 70.2, "1e17 per cm³": 69.2, "1e18 per cm³": 62.8, "1e19 per cm³": 43.5, "1e20 per cm³": 22.0, "1e21 per cm³": 10.4}, "defects_per_cm3_that_lower_it_by": {"a tenth": 9.4e+17, "half": 2.2e+19}, "with_1e20_defects_per_cm3": {"fall_at_300_K_percent": 69, "added_thermal_resistivity_at_300_K_m_K_per_kW": 31, "conductivity_at_300_K_with_part_of_the_scattering_W_per_m_K": {"the change of the bonds alone, as if the guest had no mass": 34.2}, "other_conductivities_W_per_m_K": {"at 200 K": {"pure": 124, "with_defects": 30.8}, "at 400 K": {"pure": 46.4, "with_defects": 17.4}, "at 600 K": {"pure": 26.5, "with_defects": 12.4}, "with boundaries that limit free paths to 20 nm, at 300 K": {"pure": 5.17, "with_defects": 3.57}, "with boundaries that limit free paths to 100 nm, at 300 K": {"pure": 14.8, "with_defects": 7.04}, "with boundaries that limit free paths to 1000 nm, at 300 K": {"pure": 39.8, "with_defects": 12.3}}, "below_which_half_of_the_heat_is_carried_by_relaxation_times_at_300_K": {"frequency_THz": {"pure": 1.6}, "free_path_nm": {"pure": 690}}, "mean_scattering_rates_of_phonons_at_300_K_per_ns": {"0.5 THz": {"by_the_defects": 0.045, "by_their_bonds_alone": 0.019, "in_the_pure_crystal": 1.1}, "1 THz": {"by_the_defects": 6.1, "by_their_bonds_alone": 0.63, "in_the_pure_crystal": 4.9}, "1.5 THz": {"by_the_defects": 67, "by_their_bonds_alone": 15, "in_the_pure_crystal": 4.6}, "2 THz": {"by_the_defects": 61, "by_their_bonds_alone": 51, "in_the_pure_crystal": 17}}}, "lowest_resonance": {"frequency_THz": 1.3}, "the_guest's_neighbours": [{"to": "3 P", "distance_Å": 2.36, "stretching_constant_eV_per_Å2": 1.3}, {"to": "3 In", "distance_Å": 2.63, "stretching_constant_eV_per_Å2": 2.3}], "principal_stiffnesses_against_moving_that_atom_alone_eV_per_Å2": {"Ni": [1.7, 1.7, 2.2]}}, "PBEsol": {"mean_conductivity_at_300_K_W_per_m_K": {"pure": 52.4, "1e17 per cm³": 52.2, "1e18 per cm³": 50.0, "1e19 per cm³": 38.4, "1e20 per cm³": 20.5, "1e21 per cm³": 10.1}, "defects_per_cm3_that_lower_it_by": {"a tenth": 2.4e+18, "half": 4.4e+19}, "with_1e20_defects_per_cm3": {"fall_at_300_K_percent": 61, "added_thermal_resistivity_at_300_K_m_K_per_kW": 30, "conductivity_at_300_K_with_part_of_the_scattering_W_per_m_K": {"the change of the bonds alone, as if the guest had no mass": 26.0}, "other_conductivities_W_per_m_K": {"at 200 K": {"pure": 97.6, "with_defects": 29.5}, "at 400 K": {"pure": 34.2, "with_defects": 16.0}, "at 600 K": {"pure": 18.5, "with_defects": 11.0}, "with boundaries that limit free paths to 20 nm, at 300 K": {"pure": 4.65, "with_defects": 3.26}, "with boundaries that limit free paths to 100 nm, at 300 K": {"pure": 12.4, "with_defects": 6.35}, "with boundaries that limit free paths to 1000 nm, at 300 K": {"pure": 30.6, "with_defects": 11.6}}, "below_which_half_of_the_heat_is_carried_by_relaxation_times_at_300_K": {"frequency_THz": {"pure": 1.4}, "free_path_nm": {"pure": 630}}, "mean_scattering_rates_of_phonons_at_300_K_per_ns": {"0.5 THz": {"by_the_defects": 0.048, "by_their_bonds_alone": 0.024, "in_the_pure_crystal": 1.5}, "1 THz": {"by_the_defects": 3.0, "by_their_bonds_alone": 1.1, "in_the_pure_crystal": 4.5}, "1.5 THz": {"by_the_defects": 73, "by_their_bonds_alone": 41, "in_the_pure_crystal": 9.6}, "2 THz": {"by_the_defects": 62, "by_their_bonds_alone": 56, "in_the_pure_crystal": 27}}}, "lowest_resonance": {"frequency_THz": 2.9}, "the_guest's_neighbours": [{"to": "3 P", "distance_Å": 2.33, "stretching_constant_eV_per_Å2": 1.9}, {"to": "3 In", "distance_Å": 2.66, "stretching_constant_eV_per_Å2": 2.2}], "principal_stiffnesses_against_moving_that_atom_alone_eV_per_Å2": {"Ni": [2.1, 2.7, 2.7]}}}, "agreement": "At 300 K, 1e20 of these defects per cm³ lower the mean conductivity by 67% in r²SCAN, 69% in HSE06 and 61% in PBEsol. So the methods agree closely on the added resistivity, whose largest value is 1.10 times the smallest. The lowest resonance is at 1.4 THz in r²SCAN, 1.3 THz in HSE06 and 2.9 THz in PBEsol.", "structure": {"host": {"cell_in_Å": {"r²SCAN": {"a": 5.947}, "HSE06": {"a": 5.922}, "PBEsol": {"a": 5.932}}, "sites_in_r²SCAN": [["In", "4a", 0.0, 0.0, 0.0], ["P", "4c", 0.25, 0.25, 0.25]], "starting_structure": "a measured one from the Crystallography Open Database"}, "the_guest's_place_in_r²SCAN_as_fractions_of_the_cell": [0.59, 0.909, 0.91], "nearby_atoms_in_r²SCAN_in_Å_from_the_guest_with_x_along_a_and_y_in_the_plane_of_a_and_b": [["Ni", 0.0, 0.0, 0.0], ["P", 0.89, -0.89, 1.97], ["P", -1.97, -0.89, -0.89], ["P", 0.89, 1.97, -0.89], ["In", -0.52, -2.54, 0.52], ["In", 2.55, 0.52, 0.52], ["In", -0.52, 0.52, -2.55], ["P", -2.06, 2.06, 2.05], ["In", -3.52, 0.56, 0.56], ["In", -0.56, 3.53, 0.56], ["In", -0.56, 0.56, 3.52], ["P", 0.98, -3.97, -0.98], ["In", 2.43, -2.43, -2.43], ["P", 3.98, -0.97, -0.98], ["P", 0.98, -0.97, -3.98]]}, "notes": {"on all the methods": ["These values are for this defect alone, spread at random, with no clusters or precipitates. The higher concentrations may be far more than the crystal can dissolve.", "Spin–orbit coupling is left out.", "In r²SCAN, the added resistivity at 1e20 per cm³ changes by 2.1% without the finest mesh of wavevectors, by relaxation times, and by 1.6% if the second neighbours' own force constants come from the strain alone.", "The pure crystal's own force constants and scattering rates were calculated once beforehand, in 161 core-hours, which the runs below leave out."], "on HSE06": ["The guest is held so loosely that it would move by 0.21 Å (root mean square) along its softest direction at 300 K, against 0.10 Å in the pure crystal. Harmonic force constants describe that poorly, so these values are rough."]}, "run_times": ["r²SCAN relaxation in VASP, 2 runs (65 to 217 atoms): 618 to 2,148 s each on 32 vCPUs (AMD EPYC).", "r²SCAN relaxation in VASP (65 atoms): 248 s on 16 vCPUs (AMD EPYC).", "r²SCAN force constants in VASP (65 atoms): 1,571 s on 16 vCPUs (AMD EPYC).", "the change in the force constants, and the supercell's stability, 4 runs: 2 to 3 s each on 4 vCPUs (AMD EPYC).", "r²SCAN force constants in VASP, 3 runs (217 atoms): 1,355 to 1,809 s each on 32 vCPUs (AMD EPYC, Intel Xeon).", "the T-matrix, and the Boltzmann equation in phono3py, 3 runs: 264 to 435 s each on 16 vCPUs (AMD EPYC, Intel Xeon).", "the scattering's phase shifts, for any resonances, 3 runs: 51 to 58 s each on 16 vCPUs (AMD EPYC).", "HSE06 relaxation in VASP, 2 runs (65 atoms): 1,596 to 1,602 s each on 16 vCPUs (Intel Xeon).", "HSE06 force constants in VASP (65 atoms): 10,883 s on 16 vCPUs (Intel Xeon).", "PBEsol relaxation in VASP (65 atoms): 163 s on 16 vCPUs (AMD EPYC).", "PBEsol force constants in VASP (65 atoms): 337 s on 16 vCPUs (Intel Xeon)."]}